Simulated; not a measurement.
{"formula": "K2YNb5O15", "space_group": "Cmmm", "property": "relaxed structure and formation energy", "method": {"name": "r²SCAN", "program": "dft", "known_error": "On oxides and halides in our tests, it missed measured formation enthalpies by 0.07 eV per atom and volumes by 1% on average. Its competing phases and elements may have used any of our builds. Put on one zero, their energies agreed within 0.13 meV per atom in nine of ten, but about one magnetic run in fifty ended in another state."}, "notes": ["The hull is built from a list of measured and predicted phases of these elements, in the same method. Most of those were relaxed by a learned potential and then loosely by DFT, which in a few left the potential's cell as it was.", "In our tests the cohesive energies of 22 transition metals missed by 0.4 eV per atom on average, and a compound carries its elements' errors in proportion.", "A label such as Nb1 counts that element's sites, in the structure's order.", "The formation energy is relative to bcc K, hcp Y (ferromagnetic in r²SCAN, unlike the real metal; the moments lower that metal by about 40 meV per Y atom), bcc Nb and O₂ molecules.", "Our list of phases has no other structure of this formula, so none was compared.", "The gap in r²SCAN is typically 20 to 30% too narrow, by our tests."], "caution": "Some of these results are doubtful; see the notes after them.", "values": {"formation_energy_eV_per_atom": -2.98, "energy_above_hull_meV_per_atom": 17, "cohesive_energy_eV_per_atom": 6.48, "band_gap_eV": 2.16, "gap_is_direct": false, "least_direct_gap_eV": 2.87, "density_g_per_cm3": 4.69, "volume_Å3_per_atom": 13.41, "magnetic_order": "none", "dimensions_of_bonding": 3, "is_polar": false, "nearest_neighbours_Å": {"Nb–O": 1.9, "Y–O": 2.36, "K–O": 2.88}, "neighbours": {"K": "13 O at 2.88 to 3.32 Å [2 more O at 3.70 Å]", "Y": "8 O (4 at 2.36 and 4 at 2.45 Å) [distorted YO₈ cube; 4 more O at 3.15 Å]", "Nb1 and Nb2": "6 O at 1.90 to 2.08 Å [NbO₆ octahedron, angles 82 to 98°]", "O1": "2 Nb at 1.96 Å (180° apart) and 2 K at 3.06 Å", "O2": "2 Nb at 1.94 Å (180° apart) and 4 K at 3.32 Å", "O3": "2 Nb at 2.08 Å (145° apart) and 2 Y at 2.36 Å", "O4 and O6": "2 Nb at 1.90 to 2.01 Å (152° apart) and 2 K at 2.88 to 2.91 Å", "O5": "2 Nb at 1.99 Å (161° apart), 1 Y at 2.45 Å and 1 K at 3.27 Å"}, "shortest_distances_of_other_pairs_Å": {"Y–Nb": 3.4, "K–Nb": 3.63, "Nb–Nb": 3.77, "K–K": 3.92, "Y–Y": 3.92}, "lowest_mixture_of_other_formulas": [{"formula": "KNb5O13", "space_group": "Pbcm", "share_of_atoms": 0.413, "formation_energy_eV_per_atom": -2.877, "structure_is_from": "the Materials Project"}, {"formula": "KNbO3", "space_group": "R3m", "share_of_atoms": 0.326, "formation_energy_eV_per_atom": -2.777, "structure_is_from": "the Materials Project"}, {"formula": "YNbO4", "space_group": "C2/c", "share_of_atoms": 0.261, "formation_energy_eV_per_atom": -3.463, "structure_is_from": "the Materials Project"}], "energy_above_that_mixture_meV_per_atom": 17}, "structure": {"cell": {"a": 10.312, "b": 15.271, "c": 3.918}, "sites": [["K", "4i", 0, 0.2995, 0], ["Y", "2a", 0, 0, 0], ["Nb", "2c", 0.5, 0, 0.5], ["Nb", "8q", 0.1891, 0.1296, 0.5], ["O", "2b", 0.5, 0, 0], ["O", "4f", 0.25, 0.25, 0.5], ["O", "4h", 0.128, 0, 0.5], ["O", "4j", 0, 0.1617, 0.5], ["O", "8p", 0.1639, 0.1162, 0], ["O", "8q", 0.1346, 0.4073, 0.5]], "relaxed_in": "r²SCAN", "before_relaxation": {"source": "a calculated one from the Materials Project", "space_group": "Cmmm", "cell": {"a": 10.474, "b": 15.496, "c": 3.975}, "sites": [["K", "4i", 0, 0.2981, 0], ["Y", "2a", 0, 0, 0], ["Nb", "2c", 0.5, 0, 0.5], ["Nb", "8q", 0.1889, 0.1295, 0.5], ["O", "2b", 0.5, 0, 0], ["O", "4f", 0.25, 0.25, 0.5], ["O", "4h", 0.1273, 0, 0.5], ["O", "4j", 0, 0.1614, 0.5], ["O", "8p", 0.1634, 0.1159, 0], ["O", "8q", 0.1348, 0.4076, 0.5]]}}, "notes_on_the_results": {"notes": ["A learned potential took the relaxation's first steps, and DFT finished it. Its relaxation looked for no distortion of lower symmetry, except any that an order of spins or orbitals brings. A separate calculation of its harmonic phonons, in the same method, gave an imaginary mode. That may mean that the crystal would distort at 0 K. These values are for the structure as given.", "Through its 8 O, Y shares edges with 2 Y and 8 Nb. Through its 6 O, Nb1 shares corners with 6 Nb (Nb–O–Nb 152 to 180°). Through its 6 O, Nb2 shares edges with 2 Y, and corners with 6 Nb (Nb–O–Nb 145 to 180°). That count leaves out K.", "The relaxed crystal is itself among the listed phases, one from the Materials Project, and the Materials Project or the COD lists a sample in its space group.", "No moments survive from a start with parallel spins.", "The band gap is indirect, from the zone-boundary point k = (0, 1, 0.5) to a point near k = (0.54, 0, 0). The least direct gap lies at the zone-boundary point k = (0, 0, 0.5). Here k is in the reciprocal axes of the conventional cell."]}, "run_times": {"relaxation_and_ground_state": ["r²SCAN single point, 2 runs (23 atoms): 20 s (120 k-points) and 21 s (40 k-points, spin-polarised) on 4 vCPUs (AMD EPYC).", "r²SCAN relaxation (23 atoms, 40 k-points, 5 steps): 10 s on 16 vCPUs (AMD EPYC).", "r²SCAN single point with band energies, 2 runs (23 atoms, 40 k-points): 9 s (bands at 42 k-points) and 12 s (bands at 58 k-points) on 16 vCPUs (AMD EPYC).", "r²SCAN single point with band energies (23 atoms, 40 k-points, bands at 14 k-points): 15 s on 4 vCPUs (AMD EPYC).", "Together these used 12 vCPU-minutes."]}}